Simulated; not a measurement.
{"formula": "NbCoSn", "space_group": "F-43m", "property": "refractive index and optical absorption", "method": {"name": "r²SCAN by independent particles, moved to HSE06's gap, without excitons, local fields, phonons or spin–orbit coupling", "program": "dft", "known_error": "In our tests on 54 crystals with direct gaps over 1.2 eV, it missed the refractive index measured below the gap by 3% on average, while Abbe numbers were about a quarter too high, and absorption near the edge was often only half the measured."}, "notes": ["The onsets share the error of HSE06's gap. In our tests on eight compounds of Cr, Fe, Co or Ni without moments, HSE06's gap was always wider than the measured one, by 0.5 to 2.3 eV, about as much as it lay above plain r²SCAN's.", "Coordinates of k are in the reciprocal axes of the conventional cell.", "The remaining notes are on the crystal's structure and ground state.", "In an intermetallic compound, boride, carbide or silicide of a transition metal, the gap in r²SCAN can be too wide as well as too narrow."], "caution": "Some of these results are doubtful; see the notes after them.", "structure": {"cell": {"a": 5.93}, "sites": [["Nb", "4a", 0, 0, 0], ["Co", "4c", 0.25, 0.25, 0.25], ["Sn", "4b", 0.5, 0.5, 0.5]], "relaxed_in": "r²SCAN", "starting_structure": "a calculated one from the Materials Project"}, "values": {"refractive_index_at_long_wavelengths": 4.62, "electronic_permittivity": 21.4, "refractive_index_at_589_nm": 7.6, "abbe_number": null, "onset_of_direct_absorption_at_1_per_μm_eV": 1.69, "onset_above_band_gap_eV": 0.25, "onset_of_direct_absorption_at_10_per_μm_eV": 1.91, "direct_absorption_at_589_nm_per_μm": 24, "efficiency_of_an_ideal_solar_cell_0.5_μm_thick_by_direct_absorption_percent": 23.6}, "ground_state": {"method": "r²SCAN", "program": "dft", "energy_above_hull_meV_per_atom": 0, "magnetic_order": "none"}, "notes_on_the_results": {"notes": ["Every transition is moved up by 0.16 eV, which makes the least direct gap 1.69 eV, as in HSE06. The band gap in HSE06 is 1.44 eV, and without phonons nothing is absorbed between the two.", "The transition across r²SCAN's least direct gap, at a point near k = (1, 0.18, 0), is weak: its Kane energy 2|p|²/m is 0.28 eV, as a mean over polarisations. The first transition at that point whose mean Kane energy is 1 eV or more lies 0.42 eV higher.", "Up to 9 eV, the mean ε₂, smoothed, has peaks of 71 at 2.5 eV, 18 at 4.1 eV, 12 at 5.9 eV and 4.9 at 8.2 eV.", "Light of 589 nm lies above the direct gap, so the index there is the real part of a complex one, which we haven't tested and which can change fast with the wavelength. The index doesn't rise from 656 nm to 486, where it is 6.63 and 4.99, so it has no Abbe number.", "Sunlight (AM1.5G) offers 31.0 mA/cm² above the band gap of 1.44 eV, of which a film 500 nm thick on a mirror, with no reflection at its front, absorbs 22.5 by direct transitions. With only the radiative loss of a perfect absorber with that gap, a film's efficiency would be 23.6%.", "Spin–orbit coupling, which is left out, narrows the least direct gap by 0.16 eV, and may move the onsets by as much.", "The remaining notes are on the crystal's structure and ground state.", "Learned potentials relaxed some other structures of this formula and put them higher, and DFT didn't calculate them, so one may still be lower."]}, "run_times": {"this_property": ["HSE06 single point with band energies (3 atoms, 7×7×7 k-mesh, bands at 4 k-points): 17 s on 16 vCPUs (AMD EPYC).", "r²SCAN single point with independent-particle optics, 2 runs (3 atoms, 7×7×7 k-mesh): 5 s (1 k-point for the optics, 16 empty bands) and 14 s (22 empty bands) on 4 vCPUs (AMD EPYC).", "Together these used 5.8 vCPU-minutes."]}}